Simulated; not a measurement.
{"formula": "La6MgZn", "space_group": "I4/mmm", "property": "relaxed structure and formation energy", "method": {"name": "r²SCAN", "program": "dft", "known_error": "On alloys and other crystals with few anions or none in our tests, it missed measured formation enthalpies by 0.05 eV per atom and volumes by 1.5% on average. Its competing phases and elements may have used any of our builds. Put on one zero, their energies agreed within 0.13 meV per atom in nine of ten, but about one magnetic run in fifty ended in another state."}, "notes": ["The hull is built from a list of measured and predicted phases of these elements, in the same method. Most of those were relaxed by a learned potential and then loosely by DFT, which in a few left the potential's cell as it was.", "The states at the Fermi level are averaged over about 0.1 eV.", "A label such as La1 counts that element's sites, in the structure's order.", "The formation energy is relative to double hcp La, hcp Mg and hcp Zn.", "Our list of phases has no other structure of this formula, so none was compared.", "r²SCAN can give a metal moments that are too large, or that the real one lacks, and can choose the wrong order."], "values": {"formation_energy_eV_per_atom": -0.111, "energy_above_hull_meV_per_atom": 20, "cohesive_energy_eV_per_atom": 3.46, "band_gap_eV": 0.0, "states_at_fermi_level_per_eV_per_atom": 0.75, "unenhanced_sommerfeld_coefficient_mJ_per_K2_per_mol_of_atoms": 1.76, "density_g_per_cm3": 5.67, "volume_Å3_per_atom": 33.77, "magnetic_order": "antiferromagnetic", "kind_of_order_is_decided_in_this_method": true, "net_moment_μB_per_formula_unit": 0.0, "dimensions_of_bonding": 3, "is_polar": false, "nearest_neighbours_Å": {"La–Mg": 3.33, "La–Zn": 3.33, "La–La": 3.75}, "neighbours": {"La1": "12 La (4 at 3.76, 4 at 3.78 and 4 at 3.89 Å)", "La2": "2 Mg at 3.33 Å, 2 Zn at 3.33 Å and 9 La at 3.75 to 3.89 Å", "Mg": "8 La at 3.33 Å [cube]", "Zn": "8 La at 3.33 Å [cube]"}, "shortest_distances_of_other_pairs_Å": {"Mg–Zn": 3.89}, "lowest_mixture_of_other_formulas": [{"formula": "La4Mg", "space_group": "I4/mmm", "share_of_atoms": 0.625, "formation_energy_eV_per_atom": -0.065, "structure_is_from": "the Materials Project"}, {"formula": "La2Zn", "space_group": "I4/mmm", "share_of_atoms": 0.375, "formation_energy_eV_per_atom": -0.242, "structure_is_by_analogy": true}], "energy_above_that_mixture_meV_per_atom": 20}, "structure": {"cell": {"a": 5.504, "c": 17.832}, "sites": [["La", "4e", 0, 0, 0.2491], ["La", "8g", 0, 0.5, 0.1053], ["Mg", "2a", 0, 0, 0], ["Zn", "2b", 0, 0, 0.5]], "relaxed_in": "r²SCAN", "before_relaxation": {"source": "a calculated one from the Alexandria database", "space_group": "I4/mmm", "cell": {"a": 5.38, "c": 18.135}, "sites": [["La", "4e", 0, 0, 0.2491], ["La", "8g", 0, 0.5, 0.1085], ["Mg", "2a", 0, 0, 0], ["Zn", "2b", 0, 0, 0.5]]}}, "notes_on_the_results": {"notes": ["DFT reaches this structure both by itself and after a learned potential has taken the relaxation's first steps. No distortion of lower symmetry was looked for, except any that an order of spins or orbitals brings, so the crystal may be unstable against one."]}, "run_times": {"relaxation_and_ground_state": ["The learned potential PET-MAD, first guess at the structure, which DFT may not use (8 atoms): 15 s on 4 vCPUs (AMD EPYC).", "r²SCAN single point, 22 runs: from 10 s (8 atoms, 147 k-points, light settings) to 1.9 min (8 atoms, 392 k-points, spin-polarised) on 4 vCPUs (AMD EPYC), summing to 13 min.", "r²SCAN single point, 2 runs (16 atoms, spin-polarised): 19 s (64 k-points, light settings) and 27 s (243 k-points) on 16 vCPUs (AMD EPYC).", "r²SCAN relaxation, 5 runs (spin-polarised): from 20 s (8 atoms, 147 k-points, 4 steps) to 33 s (8 atoms, 147 k-points, 5 steps) on 16 vCPUs (AMD EPYC), summing to 2.2 min.", "r²SCAN relaxation, 2 runs (8 atoms, 2 steps): 14 s (147 k-points) and 21 s (75 k-points, spin-polarised) on 4 vCPUs (AMD EPYC).", "r²SCAN single point with band energies (16 atoms, 243 k-points, bands at 66 k-points, spin-polarised): 73 s on 16 vCPUs (AMD EPYC).", "Together these used 2.0 vCPU-hours."]}}